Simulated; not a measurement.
{"formula": "BaCO3", "space_group": "Pmmn", "property": "point defect", "of": {"defect": "F on O's site", "site": ["O", "4e", 0.25, 0.5486, 0.6342]}, "method": {"name": "HSE06 supercell at one k-point, with the atoms held where r²SCAN left them after a search in PBEsol, and corrected for its size", "program": "VASP 6.6.1, with our DFT code for the band gap and the permittivities, and pydefect 0.10.1 for the correction"}, "notes": ["The study in r²SCAN has these doubts. A charge more negative than −1 would be unusual for this defect, and isn't counted. Its last electrons may be trapped on the host's atoms beside it. Whether a charge more negative than −1 is stable isn't known, since that turns on an energy that this method can't give. The hybrid ran only on its structures, so a level beside a charge of −2 isn't settled here either.", "Only the nearest neighbours are listed, so longer bonds may be left out.", "The remaining notes are on the crystal's structure and ground state.", "The gap in r²SCAN is typically 20 to 30% too narrow, by our tests."], "caution": "Some of these results are doubtful; see the notes after them.", "values": {"host_band_gap_eV": 6.47, "stable_charges": [1, -1], "further_charges_may_be_stable": true, "transition_levels": [{"charges": "+1/-1", "above_valence_band_eV": 3.66, "below_conduction_band_eV": 2.81}]}, "structure": {"origin_choice": 2, "cell": {"a": 5.188, "b": 5.539, "c": 4.627}, "sites": [["Ba", "2a", 0.25, 0.25, 0.1226], ["C", "2b", 0.25, 0.75, 0.4952], ["O", "2b", 0.25, 0.75, 0.216], ["O", "4e", 0.25, 0.5486, 0.6342]], "relaxed_in": "r²SCAN", "starting_structure": "a calculated one from the Materials Cloud three-dimensional crystals database, as copied in the data set Massive Atomic Diversity"}, "ground_state": {"method": "r²SCAN", "program": "our DFT code", "energy_above_hull_meV_per_atom": 47, "magnetic_order": "none"}, "notes_on_the_results": {"notes": ["Charges from +1 to −3 were calculated, in a supercell of 80 atoms whose images lie 10.8 Å apart. There, at one mean-value k-point, away from Γ, VASP relaxed 18 defect structures with PBEsol, and then, with r²SCAN, the best at each charge that the defect held. A relaxation stops, often at its first step in the second functional, once it is predicted to gain under 4 meV more in the first or 8 meV in the second, and that gain is counted. One that runs out of steps may have up to 50 meV left. The size correction (after Kumagai and Oba) uses a static permittivity of 10.7 to 15.8 by axis. Of two sites it is on the one that is lowest at a charge of +1, by 0.04 eV in PBEsol. Its other charges were started only there, and on another site its levels may differ.", "VASP then ran HSE06 on five of the defect's structures and on the perfect cell, with the atoms held. Those are the states that were stable in r²SCAN or might become so, and the hybrid hasn't tested any other charge. The valence-band top is the perfect cell's highest level, moved by r²SCAN's step from its k-point to the true top, and the gap of 6.5 eV is HSE06's by our DFT code.", "As the Fermi level rises through the gap, the defect's charge seems to go from +1 to −1, then −2, then −3. (+1/−1) lies 3.66 eV above the valence-band top and 2.81 eV below the conduction-band bottom. It takes more than one electron at once, but there the charge 0 lies 0.05 eV higher, so near that a negative U isn't shown. (−1/−2) isn't settled, and came out 5.61 eV above the valence-band top and 0.87 eV below the conduction-band bottom. (−2/−3) isn't settled, and came out 6.19 eV above the valence-band top and 0.29 eV below the conduction-band bottom.", "Counting from the valence-band top, the study from r²SCAN's energies, in the same gap, has (+1/0) at 3.49 eV; (0/−1) at 3.67 eV; (−1/−2) at 5.48 eV; (−2/−3) at 6.14 eV. Not all of that study's levels are settled.", "At a charge of +1, it has 1 C at 1.47 Å, where O had 1 C at 1.29 Å. At a charge of −1, it has 3 Ba at 2.46 to 2.65 Å, 2 C at 2.46 to 2.68 Å and 4 O at 2.74 to 2.87 Å, where O had 1 C at 1.29 Å and 2 O at 2.23 to 2.93 Å, and lies 0.8 Å off the site. At a charge of −2, with one unpaired electron and 48% of the atoms' spin on one C, it has 4 Ba at 2.47 to 2.82 Å, 1 C at 2.66 Å and 5 O at 2.77 to 2.96 Å, where O had 1 C at 1.29 Å and 4 O at 2.23 to 3.15 Å, and lies 0.6 Å off the site, and one C atom has moved 0.9 Å away from the defect's site. At a charge of −3, it has 4 Ba at 2.46 to 2.76 Å, 1 C at 2.78 Å and 5 O at 2.78 to 2.93 Å, where O had 1 C at 1.29 Å and 3 O at 2.23 to 2.91 Å, and lies 0.6 Å off the site, and one C atom has moved 1.0 Å away from the defect's site.", "That near the conduction-band bottom, and at so high a charge, (−2/−3) may not lie in the gap at all, given the error of the correction for the cell's size.", "HSE06 often makes so wide a gap too narrow, by a few tenths of an eV or, in the widest, by over 2 eV, so levels may lie further from one edge or both than is given, and one just inside the true gap may be missed.", "The remaining notes are on the crystal's structure and ground state.", "The crystal lies 47 meV per atom above another structure of this formula, a measured one (COD 9013804) in space group Pnma."], "on_the_method": {"known_error": "Twenty donors' levels were 0.13 eV from measured ones on average, but the eight deeper than 0.1 eV were 0.3 off and the worst 1.2."}}, "run_times": {"this_property": ["Our DFT code, r²SCAN single point (10 atoms, 72 k-points): 6 s on 4 vCPUs (AMD EPYC).", "Our DFT code, HSE06 single point with band energies (10 atoms, 36 k-points, bands at 4 k-points): 25 s on 16 vCPUs (AMD EPYC).", "Our DFT code, r²SCAN single point with band energies (10 atoms, 192 k-points, bands at 4 k-points): 10 s on 4 vCPUs (AMD EPYC).", "Our DFT code, r²SCAN DFPT Γ-point phonons, permittivity and Born charges with their ground state (10 atoms, 72 k-points, further k-points of its own for the field's response): 20 s on 16 vCPUs (AMD EPYC).", "pydefect, finite-size charge corrections, 26 runs: 2 to 9 s each on 4 vCPUs, summing to 71 s.", "Its runs, timed or not, include those on the perfect crystal, and the semilocal search for the defect's structures."]}}